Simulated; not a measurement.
{"formula": "KMnTc2O8", "space_group": "P-3m1", "property": "Bader charges", "method": {"name": "r²SCAN, with Bader's analysis of the density", "program": "our DFT code", "known_error": "In our tests on over 100 crystals, our DFT code's and VASP's mean charges of an element differed by 0.01 e in the median, and by about 0.3 e at most, in perchlorates, where our DFT code's match a calculation with all the electrons."}, "notes": ["Sites are numbered by element in the order of the structure's list, and are given only where an element's atoms differ by 0.05 e or more.", "A Bader charge is not an oxidation state: in a salt it's usually smaller, and in an alloy it also counts how the atoms share the space.", "Our own script averages the atoms' charges, and gives any maximum of the density on a bond between two like atoms of a non-metal or metalloid to those atoms.", "Electrons between the atoms, as in an electride, count as an atom's unless the density has a maximum there.", "The remaining notes are on the crystal's structure and ground state.", "Without a U, r²SCAN can turn an insulating oxide or halide with moments into a metal.", "r²SCAN can give a metal moments that are too large, or that the real one lacks, and can choose the wrong order."], "caution": "The crystal's structure or ground state is in some doubt; see the notes after the results.", "values": {"mean_charges_e": {"K": 0.89, "Mn": 1.69, "Tc": 2.49, "O": -0.95}, "charges_of_unlike_sites_e": {"O1": -0.86, "O2": -0.97}, "mean_basin_volumes_Å3": {"K": 19.4, "Mn": 9.0, "Tc": 11.8, "O": 17.7}}, "structure": {"cell": {"a": 5.711, "c": 7.131}, "sites": [["K", "1a", 0, 0, 0], ["Mn", "1b", 0, 0, 0.5], ["Tc", "2d", "1/3", "2/3", 0.2426], ["O", "2d", "1/3", "2/3", 0.0019], ["O", "6i", 0.1664, 0.8336, 0.323]], "relaxed_in": "r²SCAN", "starting_structure": "a calculated one from the Alexandria database"}, "ground_state": {"method": "r²SCAN", "program": "our DFT code", "energy_above_hull_meV_per_atom": 115, "magnetic_order": "ferromagnetic", "kind_of_order_is_decided_in_this_method": false}, "notes_on_the_results": {"notes": ["The basins leave out 4% of the cell, where the density is under 0.001 electrons per bohr³.", "The remaining notes are on the crystal's structure and ground state.", "The magnetic order is undecided, since the lowest states are too close to rank with confidence.", "The Mn ions lie on a symmetry axis and, by a rough count from the net moment, may have their d level partly filled. Uniform strains that split it led to no clearly lower state, but no run started from a Jahn–Teller distortion that alternates from ion to ion. So r²SCAN could have missed a gap that needs such a distortion, or an order of the orbitals or charges.", "The ground state's Fermi level lies about 0.3 eV above a gap of about 0.9 eV, with 1 electron between them for every 12 atoms."]}, "run_times": {"this_property": ["Our DFT code, r²SCAN single point with Bader charges (12 atoms, 525 k-points, spin-polarised): 14 s on 16 vCPUs (Intel Xeon)."]}}